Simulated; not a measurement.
{"formula": "MnFe3(PO4)4", "space_group": "Pmn2_1", "property": "refractive index and optical absorption", "method": {"name": "r²SCAN+U by independent particles, moved to HSE06's gap, without excitons, local fields, phonons or spin–orbit coupling", "program": "dft", "known_error": "We have no test on magnets, and in our tests on 54 other crystals with direct gaps over 1.2 eV, it missed the refractive index measured below the gap by 3% on average."}, "notes": ["In a magnet one shift for all transitions is crude, and those within an ion's own shell, which colour many such crystals, are missing.", "The onsets share the error of HSE06's gap. In our tests on 44 magnetic insulators of 3d metals, HSE06 missed the measured gap, mostly an edge of absorption, by 0.7 eV on average, and was usually too wide.", "Coordinates of k are in the reciprocal axes of the conventional cell.", "The remaining notes are on the crystal's structure and ground state.", "In our tests on oxides, the gap in r²SCAN with a U missed measured ones by 0.5 eV on average, and was about as often too wide as too narrow.", "r²SCAN+U can choose the wrong magnetic order, or give one to a crystal that really has none."], "structure": {"cell": {"a": 11.678, "b": 4.801, "c": 9.797}, "sites": [["Mn", "2a", 0, 0.1765, -0.0011], ["Fe", "2a", 0, 0.7969, 0.4901], ["Fe", "4b", 0.2493, 0.6993, 0.9406], ["P", "2a", 0, 0.347, 0.3084], ["P", "2a", 0, 0.65, 0.8149], ["P", "4b", 0.2477, 0.8521, 0.6224], ["O", "2a", 0, 0.036, 0.332], ["O", "2a", 0, 0.4074, 0.1554], ["O", "2a", 0, 0.6013, 0.6619], ["O", "2a", 0, 0.966, 0.8399], ["O", "4b", 0.1019, 0.4959, 0.3821], ["O", "4b", 0.1033, 0.5067, 0.886], ["O", "4b", 0.1463, 0.9993, 0.5465], ["O", "4b", 0.1499, -0.0014, 0.049], ["O", "4b", 0.248, 0.5416, 0.5973], ["O", "4b", 0.2483, 0.9148, 0.7737]], "relaxed_in": "r²SCAN+U (U = 1.7 eV on Mn and 2.5 eV on Fe)", "starting_structure": "a calculated one from the Alexandria database"}, "values": {"refractive_index_at_long_wavelengths": 1.85, "electronic_permittivity": 3.42, "refractive_index_at_589_nm": 1.9, "refractive_index_at_589_nm_by_polarisation": {"along a": 1.88, "along b": 1.88, "along c": 1.95}, "birefringence_at_long_wavelengths": 0.059, "birefringence_at_589_nm": 0.064, "abbe_number": 19, "onset_of_direct_absorption_at_1_per_μm_eV": 3.24, "onset_above_band_gap_eV": 0.08, "onset_of_direct_absorption_at_10_per_μm_eV": 4.06, "direct_absorption_at_589_nm_per_μm": 0, "efficiency_of_an_ideal_solar_cell_0.5_μm_thick_by_direct_absorption_percent": 2.2}, "ground_state": {"method": "r²SCAN+U", "program": "dft", "energy_above_hull_meV_per_atom": 7, "magnetic_order": "ferrimagnetic"}, "notes_on_the_results": {"notes": ["Every transition is moved up by 1.36 eV, which makes the least direct gap 3.16 eV, as in HSE06. That is also its band gap. The calculated cell is nearly 2 copies of a smaller one, whose bands it folds together, so the least direct gap here may be an indirect gap of that smaller cell.", "The transition across r²SCAN+U's least direct gap, at the zone-boundary point k = (0, 0.5, 0) in this cell's folded zone, is weak: its Kane energy 2|p|²/m is 0.01 eV, as a mean over polarisations (0.04 along a, 0.00 along b and 0.00 along c). That is summed over the 2 transitions within about 0.03 eV of the lowest. The first transition at that point whose mean Kane energy is 1 eV or more lies 1.99 eV higher.", "Some polarisation reaches 1 per μm at 3.19 eV, and at 3.59 eV all of them do, a spread of 0.39 eV. By axis, it is first reached at 3.19 eV along a, 3.58 eV along b and 3.59 eV along c.", "Up to 10 eV, the mean ε₂, smoothed by 0.1 eV, has peaks of 2.6 at 4.8 eV and 2.4 at 6.1 eV.", "Sunlight (AM1.5G) offers 1.2 mA/cm² above the band gap of 3.16 eV, of which a film 500 nm thick on a mirror, with no reflection at its front, absorbs 0.8. With only the radiative loss of a perfect absorber with that gap, a film's efficiency would be 2.2%."]}, "run_times": {"this_property": ["HSE06 single point with band energies (48 atoms, 20 k-points, bands at 6 k-points, spin-polarised): 2.5 min on 32 vCPUs (Intel Xeon).", "r²SCAN+U single point with independent-particle optics (48 atoms, 72 k-points, 346 bands, k·p interpolation between the k-points, spin-polarised): 6.3 min on 16 vCPUs (Intel Xeon).", "r²SCAN+U single point with independent-particle optics (48 atoms, 72 k-points, 1 k-point for the optics, 105 empty bands, spin-polarised): 5.8 min on 16 vCPUs (Intel Xeon).", "Together these used 4.6 vCPU-hours."]}}